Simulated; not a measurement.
{"formula": "K2YBiTe4", "space_group": "P2/m", "property": "electric field gradients and quadrupole couplings", "method": {"name": "r²SCAN+rVV10", "program": "dft", "known_error": "In our tests on 74 crystals, 83 quadrupole couplings of various elements lay typically 10% from the measured ones, and within 25% four times in five, though small ones can be far off."}, "notes": ["The gradients are for atoms at rest. Vzz is the tensor's principal value of largest size. A coupling is the size of eQVzz/h, for the isotope's tabulated quadrupole moment Q (Stone, IAEA, INDC(NDS)-0833, 2021, and for Bi arXiv:2503.19488). A site's number counts its element's sites in the structure's order. The gradients are calculated with harder PAW data than usual, which can change the gradients at elements other than Bi by about a tenth.", "Spin–orbit coupling is left out, which can move the gradients at and beside Bi and Te. In our tests it moved some heavy elements' by next to nothing, and Bi's in Bi₂Se₃ by over half.", "The remaining notes are on the crystal's structure and ground state.", "Without spin–orbit coupling, the gap in r²SCAN+rVV10 of a compound of Pb, Bi or Po can be far wider than the real one, as it is in PbTe and Bi₂Te₃.", "With spin–orbit coupling a gap in r²SCAN+rVV10 is usually too narrow, so it needn't be nearer the real one than the gap without."], "caution": "Some of these results are doubtful; see the notes after them.", "structure": {"cell": {"a": 7.836, "b": 4.496, "c": 8.513, "beta": 107.65}, "sites": [["K", "1a", 0, 0, 0], ["K", "1e", 0.5, 0.5, 0], ["Y", "1f", 0, 0.5, 0.5], ["Bi", "1g", 0.5, 0, 0.5], ["Te", "2m", 0.2335, 0, 0.7118], ["Te", "2n", 0.2576, 0.5, 0.286]], "relaxed_in": "r²SCAN+rVV10", "starting_structure": "a calculated one from the Alexandria database"}, "values": {"sites": {"K1": {"Vzz_1e21_V_per_m2": -0.81, "asymmetry": 0.09, "isotope": "39K", "quadrupole_coupling_size_MHz": 1.18, "highest_NQR_line_MHz": 0.592}, "K2": {"Vzz_1e21_V_per_m2": -0.84, "asymmetry": 0.04, "isotope": "39K", "quadrupole_coupling_size_MHz": 1.22, "highest_NQR_line_MHz": 0.61}, "Y": {"Vzz_1e21_V_per_m2": 0.64, "asymmetry": 0.85}, "Bi": {"Vzz_1e21_V_per_m2": 5.54, "asymmetry": 0.43, "Vzz_axis": "at 38° to its shortest bond (to Te)", "isotope": "209Bi", "quadrupole_coupling_size_MHz": 56.5, "highest_NQR_line_MHz": 9.28}, "Te1": {"Vzz_1e21_V_per_m2": 20.3, "asymmetry": 0.06}, "Te2": {"Vzz_1e21_V_per_m2": -20.8, "asymmetry": 0.15}}}, "ground_state": {"method": "r²SCAN+rVV10", "program": "dft", "energy_above_hull_meV_per_atom": 4, "magnetic_order": "none"}, "notes_on_the_results": {"notes": ["By Löwdin's projections, Bi's p orbital along the axis of Vzz holds 0.80 electrons, and the two across it 0.83 each on average. These counts move charge from anions to cations, so they compare only between sites with like neighbours, and to about 0.03 electron. In our tests an imbalance of under 0.2 electron followed the gradient poorly.", "Where the asymmetry is near 1, Vzz's sign and axis say little."]}, "run_times": {"this_property": ["r²SCAN+rVV10 single point with electric field gradients (8 atoms, 140 k-points, 800 eV cutoff): 73 s on 4 vCPUs (Intel Xeon).", "r²SCAN+rVV10 single point (8 atoms, 140 k-points): 40 s on 4 vCPUs (Intel Xeon).", "Together these used 7.5 vCPU-minutes."]}}